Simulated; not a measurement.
{"formula": "Cu3AmS3", "space_group": "P-31m", "property": "band gap", "method": {"name": "HSE06, without phonons or spin–orbit coupling", "program": "our DFT code", "known_error": "We have no test on such magnets, and in our tests on four magnetic dioxides of actinides HSE06 missed the measured gap by 0.3 eV on average."}, "notes": ["The least direct gap is taken within one spin.", "With americium this gap may depend on the code: in our one test, of its diiodide, VASP's was 0.4 eV narrower than our DFT code's.", "HSE06's band edges were sought on its k-mesh, at points where the ground state's bands lie at or near their edges, and where its own levels pointed to a narrower gap. So a place that symmetry doesn't fix is usually taken from those bands, and is only rough.", "HSE06 with spin–orbit coupling isn't set up here for magnets.", "Spin–orbit coupling, which is left out, splits a partly filled f shell, and may change this gap markedly.", "Coordinates of k are in the reciprocal axes of the conventional cell.", "The remaining notes are on the crystal's structure and ground state.", "Nearly all the compounds of Am from which the hull is built are copies of like elements' compounds, so a missing competing phase is likelier than usual.", "A partly filled 5f shell has several states in r²SCAN, and a calculation can end in one that is up to 0.1 eV per atom above the lowest, with another gap and another ranking of the magnetic orders. In our tests against measurement, r²SCAN bound trivalent americium too weakly, by about 0.8 eV for each Am atom, and tetravalent by 0.4. So it can make americium divalent where it really isn't.", "The ground state's moments on americium are the spins alone, without the orbital moments that spin–orbit coupling brings. In trivalent americium, the usual kind, the orbital moment cancels the spin, so americium may really have no moment.", "r²SCAN puts the filled 5f levels of americium too high and the empty ones too low, which can close a gap, and then makes its magnetic order unreliable.", "r²SCAN can give a metal moments that are too large, or that the real one lacks, and can choose the wrong order."], "caution": "Some of these results are doubtful; see the notes after them.", "structure": {"cell": {"a": 6.671, "c": 6.553}, "sites": [["Cu", "6k", 0.3373, 0, 0.3739], ["Am", "2c", "1/3", "2/3", 0], ["S", "6k", 0.3321, 0, 0.738]], "relaxed_in": "r²SCAN", "starting_structure": "a guess, made by putting other elements into another crystal's structure, with its cell estimated from like compounds, by learned potentials and a fit to DFT's volumes"}, "values": {"band_gap_eV": 0.41, "gap_type": "indirect", "valence_top_at": "Γ", "conduction_bottom_at": "M", "least_direct_gap_eV": 0.75, "least_direct_gap_at": "near k = (0.12, 0.11, 0.03)", "band_gap_with_spin_orbit_eV": null}, "ground_state": {"method": "r²SCAN", "program": "our DFT code", "energy_above_hull_meV_per_atom": 0, "band_gap_eV": 0.0, "band_gap_with_spin_orbit_eV": 0.0, "magnetic_order": "ferromagnetic"}, "notes_on_the_results": {"notes": ["Both edges belong to the majority spin.", "HSE06's state is the lower of two that were found with the d or f orbitals filled differently, by 41 meV per atom."]}, "run_times": {"this_property": ["Our DFT code, HSE06 single point with band energies, 5 runs (14 atoms, 4×4×4 k-mesh, spin-polarised): from 8.5 min (bands at 6 k-points) to 35 min (bands at 21 k-points) on 16 vCPUs (Intel Xeon), summing to 2.1 h.", "Our DFT code, PBEsol+U single point, 2 runs (14 atoms, 12 k-points, spin-polarised): 26 to 34 s each on 4 vCPUs (Intel Xeon).", "Our DFT code, PBEsol+U search for the lowest filling of the orbitals (14 atoms, 12 k-points, spin-polarised, light settings): 10 min on 4 vCPUs (Intel Xeon).", "Together these used 34 vCPU-hours."]}}